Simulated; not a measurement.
{"formula": "Na6CoS4", "space_group": "P6_3mc", "property": "relaxed structure and formation energy", "method": {"name": "r²SCAN", "program": "dft", "known_error": "On compounds other than oxides and halides in our tests, it missed measured formation enthalpies by 0.06 eV per atom and volumes by 1.6% on average. Its competing phases and elements may have used any of our builds. Put on one zero, their energies agreed within 0.13 meV per atom in nine of ten, but about one magnetic run in fifty ended in another state."}, "notes": ["A learned potential took the relaxation's first steps, and DFT finished it. No distortion of lower symmetry was looked for, except any that an order of spins or orbitals brings, so the crystal may be unstable against one.", "The hull is built from a list of measured and predicted phases of these elements, in the same method. Most of those were relaxed by a learned potential and then loosely by DFT, which in a few left the potential's cell as it was.", "In our tests the cohesive energies of 22 transition metals missed by 0.4 eV per atom on average, and a compound carries its elements' errors in proportion.", "A label such as Na1 counts that element's sites, in the structure's order.", "The formation energy is relative to bcc Na, ferromagnetic fcc Co (lower in r²SCAN than its usual form) and orthorhombic S₈.", "Our list of phases has no other structure of this formula, so none was compared.", "Its gap is called direct or indirect in the zone of the magnetic cell, which is twice as large as the crystal's primitive cell and folds its bands.", "r²SCAN can choose the wrong magnetic order, or give one to a crystal that really has none."], "caution": "Some of these results are doubtful; see the notes after them.", "structure": {"cell": {"a": 8.859, "c": 6.85}, "sites": [["Na", "6c", 0.1472, 0.8528, 0], ["Na", "6c", 0.4696, 0.5304, 0.3273], ["Co", "2b", "1/3", "2/3", 0.7115], ["S", "2b", "1/3", "2/3", 0.0507], ["S", "6c", 0.1893, 0.8107, 0.6044]], "relaxed_in": "r²SCAN", "before_relaxation": {"source": "a measured one from the Crystallography Open Database", "space_group": "P6_3mc", "cell": {"a": 8.909, "c": 6.878}, "sites": [["Na", "6c", 0.147, 0.853, 0], ["Na", "6c", 0.4685, 0.5315, 0.3263], ["Co", "2b", "1/3", "2/3", 0.7101], ["S", "2b", "1/3", "2/3", 0.0503], ["S", "6c", 0.1888, 0.8112, 0.6034]]}}, "values": {"formation_energy_eV_per_atom": -1.148, "energy_above_hull_meV_per_atom": 0, "cohesive_energy_eV_per_atom": 3.24, "band_gap_eV": 1.71, "gap_is_direct": true, "least_direct_gap_eV": 1.71, "density_g_per_cm3": 2.32, "volume_Å3_per_atom": 21.16, "magnetic_order": "antiferromagnetic", "kind_of_order_is_decided_in_this_method": true, "net_moment_μB_per_formula_unit": 0.0, "dimensions_of_bonding": 3, "is_polar": true, "nearest_neighbours_Å": {"Co–S": 2.32, "Na–S": 2.74}, "neighbours": {"Na1": "4 S (2 at 2.74, 1 at 2.79 and 1 at 2.88 Å) [NaS₄, with angles of 84, 105, 109 and 134°]", "Na2": "6 S at 2.82 to 3.39 Å, 2 Co at 3.13 and 3.36 Å and 4 Na (2 at 3.17 and 2 at 3.40 Å) [NaS₆ octahedron, uneven bonds, angles 71 to 101°]", "Co": "4 S (1 at 2.32 and 3 at 2.33 Å) [CoS₄ tetrahedron]", "S1": "1 Co at 2.32 Å and 9 Na (3 at 2.82, 3 at 2.88 and 3 at 3.39 Å)", "S2": "1 Co at 2.33 Å and 7 Na at 2.74 to 3.11 Å"}, "lowest_mixture_of_other_formulas": [{"formula": "Na2S", "space_group": "Fm-3m", "share_of_atoms": 0.545, "formation_energy_eV_per_atom": -1.274, "structure_is_from": "the Materials Project"}, {"formula": "Na2CoS2", "space_group": "Ibam", "share_of_atoms": 0.455, "formation_energy_eV_per_atom": -0.983, "structure_is_from": "the Materials Project"}], "energy_above_that_mixture_meV_per_atom": -7}, "measured": ["Measured at an unlisted temperature: a = 8.909 Å and c = 6.878 Å (Zeitschrift für Naturforschung B 38, 12, 1983; COD 7222726). The relaxed volume is 1.5% smaller. In the measured cell, the relaxed fractional coordinates put every atom within 0.02 Å of its measured place.", "Measured: volume 21.49 Å³/atom (diffraction)."], "notes_on_the_results": {"notes": ["Through its 4 S, Na1 shares faces with 2 Na, edges with 2 Na and 1 Co, and corners with 16 Na (Na–S–Na 91 to 151°) and 2 Co. Through its 6 S, Na2 shares faces with 4 Na and 1 Co, edges with 6 Na and 1 Co, and corners with 16 Na (Na–S–Na 123 to 151°) and 1 Co. Through its 4 S, Co shares faces with 3 Na, edges with 6 Na, and corners with 9 Na.", "The relaxed crystal is itself among the listed phases, one from the Materials Project, and the Materials Project or the COD lists a sample in its space group.", "Without a U, the gap in r²SCAN of a compound with moments on an open d shell can be several times too narrow."]}, "run_times": {"relaxation_and_ground_state": ["r²SCAN single point, 5 runs (22 atoms): from 15 s (36 k-points, light settings) to 34 s (36 k-points, spin-polarised) on 4 vCPUs (AMD EPYC), summing to 2.1 min.", "r²SCAN single point, 6 runs (spin-polarised): from 22 s (22 atoms, 6×6×6 k-mesh) to 84 s (44 atoms, 108 k-points) on 16 vCPUs (AMD EPYC), summing to 3.8 min.", "r²SCAN relaxation (22 atoms, 36 k-points, spin-polarised, 4 steps): 17 s on 16 vCPUs (AMD EPYC).", "r²SCAN single point with band energies, 3 runs (44 atoms, 108 k-points, spin-polarised): from 2.9 min (bands at 26 k-points) to 3.1 min (bands at 20 k-points) on 16 vCPUs (AMD EPYC), summing to 8.8 min.", "Together these used 3.6 vCPU-hours."]}}